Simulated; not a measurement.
{"formula": "Li4CaN2", "space_group": "I4_1/amd", "property": "relaxed structure and formation energy", "method": {"name": "r²SCAN", "program": "dft", "known_error": "On compounds other than oxides and halides in our tests, it missed measured formation enthalpies by 0.06 eV per atom and volumes by 1.6% on average. Its competing phases and elements may have used any of our builds. Put on one zero, their energies agreed within 0.13 meV per atom in nine of ten, but about one magnetic run in fifty ended in another state."}, "notes": ["A learned potential took the relaxation's first steps, and DFT finished it. No distortion of lower symmetry was looked for, except any that an order of spins or orbitals brings, so the crystal may be unstable against one.", "The hull is built from a list of measured and predicted phases of these elements, in the same method. Most of those were relaxed by a learned potential and then loosely by DFT, which in a few left the potential's cell as it was.", "A label such as Li1 counts that element's sites, in the structure's order.", "The formation energy is relative to bcc Li, fcc Ca and N₂ molecules.", "Our list of phases has no other structure of this formula, so none was compared.", "The gap in r²SCAN is typically 20 to 30% too narrow, by our tests."], "structure": {"origin_choice": 2, "cell": {"a": 3.746, "c": 25.431}, "sites": [["Li", "8e", 0, 0.25, 0.3089], ["Li", "8e", 0, 0.25, 0.7713], ["Ca", "4a", 0, 0.75, 0.125], ["N", "8e", 0, 0.25, 0.0605]], "relaxed_in": "r²SCAN", "before_relaxation": {"source": "a calculated one, made by putting other elements into a structure from the Materials Project or the Crystallography Open Database and relaxing it with the learned potential PET-OMat", "space_group": "I4_1/amd", "origin_choice": 2, "cell": {"a": 3.76, "c": 25.757}, "sites": [["Li", "8e", 0, 0.25, 0.3073], ["Li", "8e", 0, 0.25, 0.7716], ["Ca", "4a", 0, 0.75, 0.125], ["N", "8e", 0, 0.25, 0.0603]]}}, "values": {"formation_energy_eV_per_atom": -0.587, "energy_above_hull_meV_per_atom": 0, "cohesive_energy_eV_per_atom": 3.15, "band_gap_eV": 1.75, "gap_is_direct": false, "least_direct_gap_eV": 1.95, "density_g_per_cm3": 1.78, "volume_Å3_per_atom": 12.75, "magnetic_order": "none", "dimensions_of_bonding": 3, "is_polar": false, "nearest_neighbours_Å": {"Li–N": 1.87, "Ca–N": 2.49}, "neighbours": {"Li1": "2 N at 1.87 Å (177° apart)", "Li2": "3 N (1 at 2.08 and 2 at 2.12 Å) [LiN₃ trigonal plane]", "Ca": "4 N at 2.49 Å [CaN₄ tetrahedron, angles 98 to 116°]", "N": "5 Li (2 at 1.87, 1 at 2.08 and 2 at 2.12 Å) and 2 Ca at 2.49 Å [distorted NLi₅Ca₂ pentagonal bipyramid]"}, "shortest_distances_of_other_pairs_Å": {"Li–Li": 2.16, "Li–Ca": 2.64, "Ca–Ca": 3.75}, "lowest_mixture_of_other_formulas": [{"formula": "Li3N", "space_group": "P6/mmm", "share_of_atoms": 0.571, "formation_energy_eV_per_atom": -0.446, "structure_is_from": "the Materials Project"}, {"formula": "LiCaN", "space_group": "Pnma", "share_of_atoms": 0.429, "formation_energy_eV_per_atom": -0.776, "structure_is_from": "the Materials Project"}], "energy_above_that_mixture_meV_per_atom": 0}, "notes_on_the_results": {"notes": ["Through its 2 N, Li1 shares corners with 8 Li (Li–N–Li 89 to 177°) and 4 Ca. Through its 3 N, Li2 shares edges with 2 Li and 1 Ca, and corners with 8 Li (Li–N–Li 89 to 124°) and 4 Ca. Through its 4 N, Ca shares edges with 2 Li, and corners with 16 Li and 4 Ca (Ca–N–Ca 98°).", "The relaxed crystal is itself among the listed phases, one built by analogy with a form of Li₄SrN₂.", "No moments survive from a start with parallel spins.", "The band gap is indirect, from the zone-boundary point k = (0.5, 0, 0.5) to Γ. The least direct gap lies at Γ. Here k is in the reciprocal axes of the conventional cell."]}, "run_times": {"relaxation_and_ground_state": ["The learned potential PET-MAD, first guess at the structure, which DFT may not use (14 atoms): 13 s on 4 vCPUs (AMD EPYC).", "r²SCAN single point, 2 runs (14 atoms): 4 s (49 k-points, spin-polarised) and 13 s (200 k-points) on 4 vCPUs (AMD EPYC).", "r²SCAN relaxation (14 atoms, 49 k-points, 4 steps): 4 s on 4 vCPUs (AMD EPYC).", "r²SCAN single point with band energies, 2 runs (14 atoms, 49 k-points): 8 s (bands at 16 k-points) and 11 s (bands at 48 k-points) on 4 vCPUs (AMD EPYC).", "Together these used 3.5 vCPU-minutes."]}}